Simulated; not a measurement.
{"material": "Ni₃Sn₄ on GaN(10-10)", "family": "contacts to nitride semiconductors", "design": {"semiconductor": "GaN", "face": "(10-10)", "contact": "Ni3Sn4"}, "name": "Ni₃Sn₄ on GaN(10-10)", "semiconductor": "GaN", "semiconductor_face": "(10-10)", "contact": "Ni3Sn4", "contact_structure": "relaxed from COD 2106093", "contact_space_group": "C2/m", "spin": "none, so any magnetic order is left out", "terminating_element": null, "segregated_element": null, "method": "Periodic cells of alternating semiconductor and contact, each with two interfaces and its own orientation of the contact, which takes the strain. The learned potential PET-MAD chose each cell's endings and arrangement. Our DFT code then relaxed all but the semiconductor's middle in r²SCAN (PAW, 480 eV). A barrier joins r²SCAN's Fermi level to the bulk's HSE06 band edges through the electrostatic potential in that middle, with spin–orbit coupling in the valence edge. It and the interface energy are means of the cell's two interfaces. The interface energy is against the bulk semiconductor and the strained contact, whose strain energy is the learned potential's, at the chemical potentials given, which are in the middle of any range that is left free, and against the pure element for any added atoms. That with no reservoir has each cell at the potentials that favour it least, of those that the two crystals allow. A relaxation has settled once its forces are under 0.12 eV/Å and the next step promises under 0.03 eV, or once they are under 0.35 eV/Å and two steps have gained under 0.03 eV.", "check_against_measurements": {"summary": "This method failed its comparison with measurements on such contacts. Against published electron barriers of 13 contacts on GaN and AlN, it was 1.16 eV off (root mean square), though studies of n-type and p-type layers differ by more than that among themselves. Within one study, the difference between two contacts was 1.00 eV off, which is worse than the 0.42 eV of predicting none. AlGaN₂, BN, most compounds and interface energies are unchecked. That comparison came before the search was made to favour stoichiometric faces, and a rerun of most of its cases was still worse than predicting none. The calculated gaps of GaN and AlN are 3.15 and 5.61 eV, against a measured 3.43 (Liu et al., MRS Proceedings) and 6.02 (Physical Review B 82, 075208, 2010). So these values are this method's, and aren't known to be a real contact's.", "properties": {}}, "notes": ["every interface is clean and at 0 K; the search lets the outer 3 to 4 Å of each crystal mix, which for a reactive metal can take up most or all of the contact, as that may be only 11 Å thick", "the search is short and can miss the lowest arrangement, and the barriers have no image lowering or band bending", "the k-mesh is shifted to leave out the zone's centre, so states at a band's very edge aren't sampled; a negative barrier means that the Fermi level lies in the band, and its size is rough", "VASP supplied the band edges' small steps from the k-mesh to the true extrema, and the spin–orbit shift", "in choosing the cells, any more or less N than a stoichiometric face has was priced at whichever end of the semiconductor's range of chemical potentials favours it least"], "electron_barrier_eV": 0.99, "hole_barrier_eV": 2.16, "hse06_band_gap_eV": 3.15, "interface_energy_J_per_m2": 1.67, "interface_energy_with_no_reservoir_J_per_m2": 1.73, "values_are": "means over the cells", "cells_without_a_result": 0, "barrier_standard_error_eV": 0.19, "barrier_standard_error_is": "from the 0.27 eV by which such a contact's cells usually scatter", "chemical_potentials_against_the_elements_eV": {"Ga": -0.65, "N": -0.65, "Ni": -0.29, "Sn": -0.21}, "cells": [{"contact_face": "(100)", "contact_strains_percent": [4.8, -0.2], "area_angstrom2": 66.2, "formula": "Ga64N64Ni20Sn30", "electron_barrier_eV": 1.01, "hole_barrier_eV": 2.14, "interface_energy_J_per_m2": 1.6, "rough_electron_barriers_at_the_semiconductors_upper_and_lower_faces_from_the_field_in_its_middle_eV": [0.84, 1.19], "k_mesh": [6, 2, 1], "largest_force_eV_per_angstrom": 0.083, "relaxation_settled": true, "thickest_mixed_layer_angstrom": 0.0, "contact_atoms": 50, "contact_atoms_over_3.6_angstrom_from_the_semiconductors": 36, "structure_from_the_learned_potential": {"lattice_angstrom": [[0.0, 5.194, 0.0], [-12.754, 0.0, 0.0], [-1.058, -2.211, 36.679]], "species": ["Sn", "Sn", "Sn", "Ni", "Ni", "Ni", "Ni", "Ni", "Ni", "Sn", "Sn", "Sn", "Sn", "Sn", "Sn", "Ni", "Ga", "N", "Ga", "Ga", "Ga", "N", "N", "N", "N", "N", "Ga", "Ga", "N", "N", "Ga", "Ga", "Ga", "Ga", "N", "N", "Ga", "Ga", "N", "N", "N", "N", "N", "N", "Ga", "Ga", "Ga", "Ga", "Ga", "N", "Ga", "N", "Ga", "N", "Ga", "N", "Ga", "N", "Ga", "N", "Ga", "N", "Ga", "N", "Ga", "N", "Ga", "N", "Ga", "N", "Ga", "N", "Ga", "N", "Ga", "N", "Ga", "N", "Ga", "N", "Ga", "N", "Ga", "N", "Ga", "N", "Ga", "N", "Ga", "N", "Ga", "N", "Ga", "N", "Ga", "N", "Ga", "N", "Ga", "N", "Ga", "N", "Ga", "N", "Ga", "N", "Ga", "N", "Ga", "N", "Ga", "N", "Ga", "Ga", "Ga", "Ga", "N", "N", "N", "N", "N", "N", "N", "N", "Ga", "Ga", "Ga", "Ga", "Ga", "Ga", "Ga", "Ga", "N", "N", "N", "N", "N", "N", "N", "Ga", "Ga", "Ga", "Ga", "N", "Sn", "Sn", "Sn", "Ni", "Sn", "Sn", "Sn", "Ni", "Ni", "Ni", "Sn", "Sn", "Sn", "Sn", "Sn", "Sn", "Ni", "Ni", "Ni", "Ni", "Ni", "Ni", "Sn", "Sn", "Sn", "Sn", "Sn", "Sn", "Ni", "Ni", "Ni", "Sn", "Sn", "Sn"], "cartesian_positions_angstrom": [[-1.594, 1.258, -15.0], [-10.099, 1.255, -14.998], [-5.855, 1.26, -14.992], [-10.121, 3.887, -14.346], [-5.832, 3.888, -14.344], [-1.595, 3.893, -14.296], [-7.979, 2.435, -13.942], [-3.653, 2.416, -13.765], [-12.293, 2.416, -13.77], [-7.976, 5.018, -13.086], [-12.176, 5.041, -12.969], [-3.778, 5.04, -12.97], [-1.597, 2.292, -12.083], [-10.436, 2.469, -12.061], [-5.508, 2.462, -12.056], [-7.973, 1.981, -11.574], [-1.595, 0.066, -10.197], [-1.595, 3.317, -10.152], [-4.766, 5.161, -10.13], [-11.178, 5.159, -10.129], [-7.971, 5.141, -10.104], [-11.102, 3.228, -10.092], [-4.842, 3.23, -10.091], [-7.971, 3.187, -10.034], [-0.002, 0.662, -9.23], [-3.189, 0.663, -9.23], [-3.2, 2.62, -9.235], [-12.743, 2.619, -9.236], [-6.359, 0.6, -9.193], [-9.585, 0.6, -9.195], [-6.394, 2.562, -9.118], [-9.548, 2.562, -9.119], [-0.005, 5.2, -7.366], [-3.184, 5.201, -7.366], [-12.752, 3.243, -7.389], [-3.191, 3.243, -7.388], [-6.368, 5.168, -7.329], [-9.575, 5.168, -7.33], [-6.376, 3.22, -7.305], [-9.567, 3.219, -7.306], [-1.595, 0.648, -6.453], [-7.972, 0.627, -6.44], [-4.771, 0.637, -6.44], [-11.172, 0.637, -6.44], [-1.594, 2.605, -6.456], [-4.766, 2.592, -6.426], [-11.176, 2.592, -6.426], [-7.971, 2.581, -6.4], [-4.78, -0.0, -4.59], [-4.778, 3.239, -4.598], [-1.594, 0.004, -4.599], [-1.595, 3.24, -4.616], [-11.162, -0.0, -4.591], [-11.165, 3.239, -4.598], [-7.971, -0.003, -4.586], [-7.971, 3.239, -4.583], [-6.377, 2.599, -3.682], [-6.377, 0.642, -3.682], [-3.188, 2.599, -3.682], [-3.188, 0.642, -3.682], [0.0, 2.599, -3.682], [0.0, 0.642, -3.682], [-9.565, 2.599, -3.682], [-9.565, 0.642, -3.682], [-3.188, 0.002, -1.841], [-3.188, 3.239, -1.841], [0.0, 0.002, -1.841], [0.0, 3.239, -1.841], [-9.565, 0.002, -1.841], [-9.565, 3.239, -1.841], [-6.377, 0.002, -1.841], [-6.377, 3.239, -1.841], [-4.783, 2.599, -0.92], [-4.783, 0.642, -0.92], [-1.594, 2.599, -0.92], [-1.594, 0.642, -0.92], [-11.16, 2.599, -0.92], [-11.16, 0.642, -0.92], [-7.971, 2.599, -0.92], [-7.971, 0.642, -0.92], [-1.594, 0.002, 0.92], [-1.594, 3.239, 0.92], [-11.16, 0.002, 0.92], [-11.16, 3.239, 0.92], [-7.971, 0.002, 0.92], [-7.971, 3.239, 0.92], [-4.783, 0.002, 0.92], [-4.783, 3.239, 0.92], [-3.188, 2.599, 1.841], [-3.188, 0.642, 1.841], [0.0, 2.599, 1.841], [0.0, 0.642, 1.841], [-9.565, 2.599, 1.841], [-9.565, 0.642, 1.841], [-6.377, 2.599, 1.841], [-6.377, 0.642, 1.841], [0.0, 0.002, 3.682], [0.0, 3.239, 3.682], [-9.565, 0.002, 3.682], [-9.565, 3.239, 3.682], [-6.377, 0.002, 3.682], [-6.377, 3.239, 3.682], [-3.188, 0.002, 3.682], [-3.188, 3.239, 3.682], [-1.594, 2.6, 4.592], [-1.595, 0.644, 4.602], [-11.159, 2.599, 4.587], [-11.16, 0.646, 4.588], [-7.97, 2.6, 4.592], [-7.971, 0.644, 4.602], [-4.782, 2.6, 4.594], [-4.783, 0.644, 4.607], [-11.159, 5.192, 6.407], [-1.595, 5.196, 6.432], [-7.969, 5.196, 6.432], [-4.782, 5.2, 6.44], [-11.159, 3.239, 6.437], [-1.594, 3.241, 6.444], [-7.97, 3.241, 6.444], [-4.782, 3.244, 6.446], [-9.576, 0.64, 7.336], [-12.743, 0.641, 7.336], [-3.186, 0.647, 7.365], [-6.38, 0.646, 7.366], [-12.751, 2.593, 7.34], [-9.566, 2.593, 7.341], [-3.187, 2.602, 7.351], [-6.376, 2.601, 7.351], [-9.614, 5.197, 9.155], [-12.705, 5.198, 9.156], [-3.174, 5.21, 9.198], [-6.391, 5.208, 9.199], [-12.747, 3.23, 9.202], [-6.382, 3.248, 9.212], [-3.183, 3.25, 9.213], [-9.571, 3.228, 9.203], [-1.558, 0.653, 10.078], [-8.008, 0.65, 10.078], [-4.783, 0.68, 10.119], [-1.594, 2.593, 10.131], [-7.968, 2.59, 10.132], [-11.159, 2.592, 10.14], [-4.782, 2.624, 10.152], [-11.16, 0.611, 10.176], [-1.025, 4.841, 11.951], [-8.551, 4.84, 11.951], [-4.78, 4.773, 12.021], [-11.16, 4.97, 12.043], [-11.166, 2.378, 12.959], [-6.934, 2.375, 13.083], [-2.635, 2.374, 13.097], [-0.52, 1.099, 13.909], [-9.053, 1.101, 13.9], [-4.785, 1.086, 13.974], [-11.164, 4.937, 14.745], [-2.67, 4.898, 14.835], [-6.898, 4.898, 14.824], [-4.78, 2.633, 15.956], [-9.052, 2.643, 15.867], [-0.523, 2.64, 15.88], [-4.781, 0.034, 16.486], [-9.057, 0.039, 16.394], [-0.516, 0.036, 16.416], [-2.64, 3.757, 17.231], [-6.924, 3.759, 17.211], [-11.161, 3.763, 17.14], [-2.641, 1.163, 17.743], [-6.932, 1.163, 17.725], [-11.166, 1.169, 17.703], [-4.784, 4.096, 18.894], [-9.05, 4.099, 18.837], [-0.522, 4.098, 18.864], [-6.904, 2.72, 19.701], [-11.17, 2.726, 19.68], [-2.651, 2.706, 19.732], [-4.78, 1.399, 20.597], [-9.04, 1.411, 20.505], [-0.527, 1.396, 20.587]]}, "structure_relaxed_in_r2scan": {"lattice_angstrom": [[0.0, 5.194, 0.0], [-12.754, 0.0, 0.0], [-1.048, -2.206, 36.682]], "species": ["Sn", "Sn", "Sn", "Ni", "Ni", "Ni", "Ni", "Ni", "Ni", "Sn", "Sn", "Sn", "Sn", "Sn", "Sn", "Ni", "Ga", "N", "Ga", "Ga", "Ga", "N", "N", "N", "N", "N", "Ga", "Ga", "N", "N", "Ga", "Ga", "Ga", "Ga", "N", "N", "Ga", "Ga", "N", "N", "N", "N", "N", "N", "Ga", "Ga", "Ga", "Ga", "Ga", "N", "Ga", "N", "Ga", "N", "Ga", "N", "Ga", "N", "Ga", "N", "Ga", "N", "Ga", "N", "Ga", "N", "Ga", "N", "Ga", "N", "Ga", "N", "Ga", "N", "Ga", "N", "Ga", "N", "Ga", "N", "Ga", "N", "Ga", "N", "Ga", "N", "Ga", "N", "Ga", "N", "Ga", "N", "Ga", "N", "Ga", "N", "Ga", "N", "Ga", "N", "Ga", "N", "Ga", "N", "Ga", "N", "Ga", "N", "Ga", "N", "Ga", "N", "Ga", "Ga", "Ga", "Ga", "N", "N", "N", "N", "N", "N", "N", "N", "Ga", "Ga", "Ga", "Ga", "Ga", "Ga", "Ga", "Ga", "N", "N", "N", "N", "N", "N", "N", "Ga", "Ga", "Ga", "Ga", "N", "Sn", "Sn", "Sn", "Ni", "Sn", "Sn", "Sn", "Ni", "Ni", "Ni", "Sn", "Sn", "Sn", "Sn", "Sn", "Sn", "Ni", "Ni", "Ni", "Ni", "Ni", "Ni", "Sn", "Sn", "Sn", "Sn", "Sn", "Sn", "Ni", "Ni", "Ni", "Sn", "Sn", "Sn"], "cartesian_positions_angstrom": [[-1.598, 1.279, -14.998], [-10.118, 1.284, -14.979], [-5.846, 1.284, -14.976], [-10.123, 3.929, -14.365], [-5.833, 3.926, -14.376], [-1.602, 3.92, -14.374], [-7.981, 2.464, -13.965], [-3.638, 2.44, -13.761], [-12.311, 2.438, -13.759], [-7.98, 5.043, -13.084], [-12.181, 5.068, -12.961], [-3.775, 5.064, -12.97], [-1.6, 2.308, -12.079], [-10.42, 2.475, -12.06], [-5.515, 2.466, -12.051], [-7.969, 1.964, -11.574], [-1.595, 0.084, -10.209], [-1.594, 3.328, -10.144], [-4.766, 5.18, -10.148], [-11.179, 5.177, -10.146], [-7.971, 5.148, -10.127], [-11.097, 3.242, -10.09], [-4.843, 3.243, -10.086], [-7.969, 3.194, -10.023], [-0.002, 0.675, -9.22], [-3.187, 0.675, -9.219], [-3.203, 2.63, -9.237], [-12.737, 2.63, -9.24], [-6.356, 0.609, -9.181], [-9.587, 0.609, -9.185], [-6.397, 2.573, -9.116], [-9.543, 2.573, -9.119], [-0.004, 5.205, -7.374], [-3.185, 5.205, -7.374], [-12.751, 3.248, -7.384], [-3.19, 3.248, -7.382], [-6.367, 5.172, -7.338], [-9.575, 5.172, -7.34], [-6.374, 3.224, -7.294], [-9.568, 3.224, -7.297], [-1.594, 0.65, -6.451], [-7.972, 0.628, -6.436], [-4.771, 0.639, -6.435], [-11.171, 0.639, -6.436], [-1.594, 2.608, -6.46], [-4.765, 2.593, -6.427], [-11.177, 2.594, -6.428], [-7.971, 2.582, -6.403], [-4.779, -0.001, -4.596], [-4.778, 3.239, -4.592], [-1.594, 0.004, -4.606], [-1.594, 3.24, -4.612], [-11.163, -0.0, -4.597], [-11.164, 3.239, -4.593], [-7.971, -0.004, -4.593], [-7.971, 3.238, -4.578], [-6.377, 2.599, -3.682], [-6.377, 0.642, -3.682], [-3.188, 2.599, -3.682], [-3.188, 0.642, -3.682], [0.0, 2.599, -3.682], [0.0, 0.642, -3.682], [-9.565, 2.599, -3.682], [-9.565, 0.642, -3.682], [-3.188, 0.002, -1.841], [-3.188, 3.239, -1.841], [0.0, 0.002, -1.841], [0.0, 3.239, -1.841], [-9.565, 0.002, -1.841], [-9.565, 3.239, -1.841], [-6.377, 0.002, -1.841], [-6.377, 3.239, -1.841], [-4.783, 2.599, -0.92], [-4.783, 0.642, -0.92], [-1.594, 2.599, -0.92], [-1.594, 0.642, -0.92], [-11.16, 2.599, -0.92], [-11.16, 0.642, -0.92], [-7.971, 2.599, -0.92], [-7.971, 0.642, -0.92], [-1.594, 0.002, 0.92], [-1.594, 3.239, 0.92], [-11.16, 0.002, 0.92], [-11.16, 3.239, 0.92], [-7.971, 0.002, 0.92], [-7.971, 3.239, 0.92], [-4.783, 0.002, 0.92], [-4.783, 3.239, 0.92], [-3.188, 2.599, 1.841], [-3.188, 0.642, 1.841], [0.0, 2.599, 1.841], [0.0, 0.642, 1.841], [-9.565, 2.599, 1.841], [-9.565, 0.642, 1.841], [-6.377, 2.599, 1.841], [-6.377, 0.642, 1.841], [0.0, 0.002, 3.682], [0.0, 3.239, 3.682], [-9.565, 0.002, 3.682], [-9.565, 3.239, 3.682], [-6.377, 0.002, 3.682], [-6.377, 3.239, 3.682], [-3.188, 0.002, 3.682], [-3.188, 3.239, 3.682], [-1.595, 2.598, 4.595], [-1.595, 0.643, 4.599], [-11.16, 2.598, 4.59], [-11.16, 0.645, 4.585], [-7.971, 2.598, 4.595], [-7.97, 0.643, 4.599], [-4.783, 2.599, 4.598], [-4.783, 0.643, 4.605], [-11.16, 5.191, 6.408], [-1.598, 5.195, 6.432], [-7.969, 5.194, 6.432], [-4.783, 5.199, 6.443], [-11.16, 3.238, 6.434], [-1.595, 3.24, 6.441], [-7.972, 3.239, 6.44], [-4.783, 3.242, 6.446], [-9.574, 0.64, 7.326], [-12.746, 0.64, 7.325], [-3.186, 0.645, 7.361], [-6.381, 0.644, 7.361], [-12.751, 2.592, 7.346], [-9.568, 2.591, 7.348], [-3.188, 2.6, 7.356], [-6.379, 2.599, 7.356], [-9.612, 5.199, 9.153], [-12.709, 5.2, 9.153], [-3.177, 5.216, 9.204], [-6.391, 5.214, 9.204], [-12.743, 3.232, 9.196], [-6.386, 3.251, 9.202], [-3.183, 3.253, 9.204], [-9.577, 3.23, 9.198], [-1.557, 0.658, 10.084], [-8.011, 0.653, 10.084], [-4.784, 0.682, 10.117], [-1.591, 2.6, 10.132], [-7.976, 2.597, 10.135], [-11.161, 2.579, 10.166], [-4.786, 2.628, 10.16], [-11.161, 0.609, 10.138], [-1.012, 4.817, 11.955], [-8.559, 4.818, 11.958], [-4.787, 4.728, 12.02], [-11.162, 4.955, 11.997], [-11.165, 2.41, 12.966], [-6.922, 2.37, 13.122], [-2.653, 2.375, 13.127], [-0.518, 1.104, 13.911], [-9.055, 1.103, 13.917], [-4.784, 1.068, 13.973], [-11.164, 4.914, 14.751], [-2.636, 4.87, 14.83], [-6.924, 4.866, 14.826], [-4.779, 2.613, 15.971], [-9.048, 2.637, 15.91], [-0.514, 2.641, 15.905], [-4.77, 0.015, 16.43], [-9.074, 0.032, 16.378], [-0.499, 0.04, 16.387], [-2.643, 3.752, 17.24], [-6.916, 3.755, 17.229], [-11.158, 3.776, 17.2], [-2.627, 1.156, 17.752], [-6.921, 1.155, 17.745], [-11.168, 1.169, 17.726], [-4.783, 4.135, 18.882], [-9.035, 4.138, 18.862], [-0.519, 4.136, 18.872], [-6.897, 2.756, 19.689], [-11.168, 2.752, 19.688], [-2.641, 2.734, 19.712], [-4.781, 1.417, 20.588], [-9.029, 1.446, 20.506], [-0.515, 1.42, 20.603]]}}, {"contact_face": "(110)", "contact_strains_percent": [4.8, -2.4], "area_angstrom2": 66.2, "formula": "Ga64N64Ni23Sn32", "electron_barrier_eV": 0.96, "hole_barrier_eV": 2.19, "interface_energy_J_per_m2": 1.75, "k_mesh": [4, 4, 1], "largest_force_eV_per_angstrom": 0.106, "relaxation_settled": true, "thickest_mixed_layer_angstrom": 0.0, "contact_atoms": 55, "contact_atoms_over_3.6_angstrom_from_the_semiconductors": 39, "structure_from_the_learned_potential": {"lattice_angstrom": [[-6.377, 0.0, 0.0], [-3.188, -10.388, 0.0], [0.976, -1.667, 37.748]], "species": ["Ni", "Ni", "Sn", "Sn", "Ni", "Ni", "Sn", "Sn", "Sn", "Sn", "Ni", "Ni", "Sn", "Sn", "Ni", "Ga", "N", "Ga", "Ga", "N", "N", "N", "Ga", "N", "Ga", "Ga", "N", "N", "Ga", "N", "Ga", "Ga", "N", "N", "Ga", "Ga", "N", "Ga", "N", "N", "N", "N", "N", "Ga", "Ga", "Ga", "Ga", "Ga", "N", "Ga", "N", "Ga", "N", "Ga", "N", "Ga", "N", "Ga", "N", "Ga", "N", "Ga", "N", "Ga", "N", "Ga", "N", "Ga", "N", "Ga", "N", "Ga", "N", "Ga", "N", "Ga", "N", "Ga", "N", "Ga", "N", "Ga", "N", "Ga", "N", "Ga", "N", "Ga", "N", "Ga", "N", "Ga", "N", "Ga", "N", "Ga", "N", "Ga", "N", "Ga", "N", "Ga", "N", "Ga", "N", "Ga", "N", "Ga", "N", "Ga", "N", "Ga", "Ga", "Ga", "Ga", "N", "N", "N", "N", "N", "Ga", "Ga", "N", "N", "Ga", "N", "Ga", "Ga", "N", "N", "Ga", "Ga", "N", "Ga", "N", "Ga", "N", "N", "N", "Ga", "Ga", "N", "Ga", "Sn", "Sn", "Ni", "Sn", "Ni", "Sn", "Sn", "Sn", "Ni", "Ni", "Sn", "Sn", "Ni", "Ni", "Sn", "Sn", "Ni", "Ni", "Sn", "Sn", "Sn", "Sn", "Ni", "Ni", "Sn", "Sn", "Ni", "Ni", "Sn", "Sn", "Ni", "Ni", "Sn", "Sn", "Sn", "Sn", "Ni", "Ni", "Sn", "Sn"], "cartesian_positions_angstrom": [[-6.153, -3.082, -15.239], [-7.797, -8.204, -15.126], [-3.639, -9.29, -14.719], [-1.983, -4.167, -14.65], [-1.736, -1.461, -14.487], [-3.46, -6.661, -14.115], [-6.857, -10.035, -13.639], [-5.15, -4.721, -13.492], [-5.853, -1.5, -13.124], [-7.685, -6.874, -12.557], [-4.647, -10.304, -12.566], [-2.838, -4.832, -12.338], [-4.798, -7.795, -12.173], [-2.252, -2.412, -12.023], [-4.667, -3.142, -11.597], [-1.57, 0.011, -10.206], [-7.951, -7.142, -10.203], [-1.651, -5.172, -10.161], [-4.719, -5.143, -10.164], [-4.76, -7.108, -10.139], [-4.786, -1.992, -10.046], [-1.649, -1.95, -9.995], [-4.772, -0.122, -9.867], [-6.389, -4.578, -9.269], [-6.387, -7.76, -9.254], [-3.142, -7.767, -9.255], [-6.357, -9.729, -9.228], [-3.18, -9.732, -9.213], [-6.415, -2.635, -9.2], [-3.182, -4.564, -9.111], [-3.202, -2.63, -9.078], [-6.38, -5.204, -7.38], [-6.374, -7.16, -7.397], [-3.179, -7.172, -7.389], [-6.388, -0.009, -7.333], [-3.172, 0.007, -7.33], [-6.387, -1.966, -7.357], [-3.185, -5.224, -7.305], [-3.2, -1.94, -7.289], [-7.97, -9.75, -6.449], [-4.779, -9.74, -6.44], [-4.796, -4.562, -6.441], [-1.583, -4.56, -6.436], [-4.779, -7.784, -6.456], [-7.964, -7.792, -6.45], [-4.801, -2.603, -6.413], [-1.592, -2.603, -6.412], [-1.589, -5.198, -4.59], [-7.97, -7.155, -4.613], [-4.787, -5.197, -4.592], [-4.782, -7.153, -4.616], [-7.971, -10.387, -4.593], [-4.788, -1.954, -4.592], [-4.782, -10.385, -4.586], [-1.593, -1.952, -4.592], [-3.188, -7.789, -3.682], [-3.188, -9.746, -3.682], [-6.377, -7.789, -3.682], [-6.377, -9.746, -3.682], [-6.377, -2.595, -3.682], [-6.377, -4.552, -3.682], [-3.188, -2.595, -3.682], [-3.188, -4.552, -3.682], [-6.377, -5.192, -1.841], [-6.377, -7.148, -1.841], [-3.188, -5.192, -1.841], [-3.188, -7.148, -1.841], [-6.377, -10.386, -1.841], [-3.188, -1.955, -1.841], [-3.188, -10.386, -1.841], [-6.377, -1.955, -1.841], [-7.971, -7.789, -0.92], [-7.971, -9.746, -0.92], [-4.783, -7.789, -0.92], [-4.783, -9.746, -0.92], [-4.783, -2.595, -0.92], [-4.783, -4.552, -0.92], [-1.594, -2.595, -0.92], [-1.594, -4.552, -0.92], [-4.783, -5.192, 0.92], [-4.783, -7.148, 0.92], [-1.594, -5.192, 0.92], [-7.971, -7.148, 0.92], [-4.783, -10.386, 0.92], [-1.594, -1.955, 0.92], [-7.971, -10.386, 0.92], [-4.783, -1.955, 0.92], [-6.377, -7.789, 1.841], [-6.377, -9.746, 1.841], [-3.188, -7.789, 1.841], [-3.188, -9.746, 1.841], [-3.188, -2.595, 1.841], [-3.188, -4.552, 1.841], [-6.377, -2.595, 1.841], [-6.377, -4.552, 1.841], [-3.188, -5.192, 3.682], [-3.188, -7.148, 3.682], [-6.377, -5.192, 3.682], [-6.377, -7.148, 3.682], [-3.188, -10.386, 3.682], [-6.377, -1.955, 3.682], [-6.377, -10.386, 3.682], [-3.188, -1.955, 3.682], [-4.776, -7.785, 4.597], [-4.776, -9.742, 4.592], [-7.976, -7.788, 4.596], [-7.98, -9.744, 4.597], [-1.591, -2.598, 4.588], [-1.594, -4.554, 4.604], [-4.785, -2.597, 4.588], [-4.782, -4.552, 4.611], [-1.572, 0.005, 6.414], [-4.813, 0.01, 6.424], [-7.964, -5.196, 6.433], [-4.778, -5.193, 6.444], [-1.591, -1.955, 6.436], [-4.789, -1.951, 6.441], [-4.761, -7.146, 6.451], [-7.984, -7.15, 6.452], [-6.378, -9.726, 7.25], [-3.193, -2.621, 7.307], [-6.371, -7.777, 7.318], [-6.379, -4.54, 7.367], [-3.174, -4.571, 7.372], [-6.375, -2.588, 7.347], [-3.2, -9.756, 7.415], [-3.185, -7.8, 7.4], [-3.185, 0.003, 9.02], [-3.19, -1.945, 9.148], [-6.358, -7.114, 9.154], [-6.366, -5.183, 9.206], [-3.168, -5.213, 9.213], [-6.396, -1.939, 9.238], [-0.031, 0.021, 9.31], [-3.186, -7.167, 9.311], [-1.624, -2.662, 9.963], [-4.766, -4.513, 10.03], [-7.908, -9.713, 10.033], [-4.9, -9.78, 10.123], [-4.777, -2.519, 10.164], [-7.897, -7.769, 10.163], [-1.577, -4.546, 10.179], [-4.835, -7.834, 10.159], [-6.601, -9.932, 11.826], [-4.514, -4.641, 12.142], [-6.344, -7.38, 12.166], [-8.004, -5.463, 12.348], [-4.447, -1.982, 12.423], [-6.376, -0.445, 12.948], [-4.06, -7.649, 13.229], [-2.22, -2.306, 13.392], [-5.843, -5.706, 14.043], [-4.089, -0.42, 14.297], [-7.121, -8.147, 14.467], [-5.536, -3.03, 14.52], [-1.389, -4.141, 14.912], [-2.959, -9.219, 14.976], [-3.602, -5.192, 15.571], [-5.174, -10.258, 15.638], [-4.932, -7.558, 15.795], [-3.373, -2.442, 15.817], [-6.748, -5.814, 16.587], [-5.161, -0.603, 16.655], [-2.666, -7.831, 17.175], [-1.098, -2.653, 17.129], [-4.45, -6.052, 17.923], [-2.828, -0.844, 17.924], [-5.819, -8.544, 18.129], [-4.219, -3.401, 18.098], [-8.058, -9.581, 18.799], [-6.481, -4.407, 18.74], [-2.346, -5.442, 19.425], [-0.752, -0.206, 19.433], [-3.713, -7.945, 19.634], [-2.133, -2.759, 19.598], [-5.49, -6.161, 20.364], [-3.889, -0.957, 20.397], [-7.821, -8.184, 20.996], [-6.171, -2.985, 20.861], [-3.204, -6.413, 21.758], [-1.615, -1.19, 21.686], [-4.601, -8.828, 21.975], [-2.93, -3.712, 21.929]]}, "structure_relaxed_in_r2scan": {"lattice_angstrom": [[-6.377, 0.0, 0.0], [-3.188, -10.388, 0.0], [1.041, -1.719, 37.755]], "species": ["Ni", "Ni", "Sn", "Sn", "Ni", "Ni", "Sn", "Sn", "Sn", "Sn", "Ni", "Ni", "Sn", "Sn", "Ni", "Ga", "N", "Ga", "Ga", "N", "N", "N", "Ga", "N", "Ga", "Ga", "N", "N", "Ga", "N", "Ga", "Ga", "N", "N", "Ga", "Ga", "N", "Ga", "N", "N", "N", "N", "N", "Ga", "Ga", "Ga", "Ga", "Ga", "N", "Ga", "N", "Ga", "N", "Ga", "N", "Ga", "N", "Ga", "N", "Ga", "N", "Ga", "N", "Ga", "N", "Ga", "N", "Ga", "N", "Ga", "N", "Ga", "N", "Ga", "N", "Ga", "N", "Ga", "N", "Ga", "N", "Ga", "N", "Ga", "N", "Ga", "N", "Ga", "N", "Ga", "N", "Ga", "N", "Ga", "N", "Ga", "N", "Ga", "N", "Ga", "N", "Ga", "N", "Ga", "N", "Ga", "N", "Ga", "N", "Ga", "N", "Ga", "Ga", "Ga", "Ga", "N", "N", "N", "N", "N", "Ga", "Ga", "N", "N", "Ga", "N", "Ga", "Ga", "N", "N", "Ga", "Ga", "N", "Ga", "N", "Ga", "N", "N", "N", "Ga", "Ga", "N", "Ga", "Sn", "Sn", "Ni", "Sn", "Ni", "Sn", "Sn", "Sn", "Ni", "Ni", "Sn", "Sn", "Ni", "Ni", "Sn", "Sn", "Ni", "Ni", "Sn", "Sn", "Sn", "Sn", "Ni", "Ni", "Sn", "Sn", "Ni", "Ni", "Sn", "Sn", "Ni", "Ni", "Sn", "Sn", "Sn", "Sn", "Ni", "Ni", "Sn", "Sn"], "cartesian_positions_angstrom": [[-6.173, -3.053, -15.198], [-7.82, -8.187, -15.119], [-3.674, -9.26, -14.716], [-2.032, -4.142, -14.637], [-1.719, -1.399, -14.489], [-3.426, -6.652, -14.126], [-6.874, -10.008, -13.575], [-5.174, -4.756, -13.473], [-5.832, -1.46, -13.095], [-7.7, -6.837, -12.534], [-4.638, -10.282, -12.542], [-2.865, -4.799, -12.309], [-4.795, -7.763, -12.189], [-2.226, -2.376, -12.049], [-4.622, -3.131, -11.616], [-1.562, 0.022, -10.197], [-7.946, -7.147, -10.205], [-1.65, -5.16, -10.182], [-4.716, -5.113, -10.172], [-4.754, -7.09, -10.143], [-4.778, -1.993, -10.049], [-1.654, -1.936, -10.001], [-4.767, -0.11, -9.908], [-6.394, -4.568, -9.254], [-6.38, -7.753, -9.262], [-3.139, -7.761, -9.264], [-6.354, -9.724, -9.222], [-3.17, -9.727, -9.202], [-6.413, -2.626, -9.211], [-3.172, -4.557, -9.099], [-3.199, -2.624, -9.083], [-6.382, -5.2, -7.389], [-6.372, -7.156, -7.395], [-3.177, -7.167, -7.386], [-6.382, -0.005, -7.342], [-3.172, 0.01, -7.341], [-6.386, -1.961, -7.356], [-3.184, -5.219, -7.309], [-3.198, -1.938, -7.287], [-7.966, -9.748, -6.443], [-4.777, -9.739, -6.44], [-4.798, -4.559, -6.438], [-1.58, -4.557, -6.428], [-4.777, -7.783, -6.462], [-7.963, -7.792, -6.456], [-4.801, -2.602, -6.419], [-1.591, -2.602, -6.417], [-1.589, -5.198, -4.593], [-7.97, -7.154, -4.61], [-4.788, -5.196, -4.597], [-4.782, -7.153, -4.613], [-7.97, -10.387, -4.596], [-4.787, -1.953, -4.589], [-4.782, -10.385, -4.592], [-1.592, -1.951, -4.589], [-3.188, -7.789, -3.682], [-3.188, -9.746, -3.682], [-6.377, -7.789, -3.682], [-6.377, -9.746, -3.682], [-6.377, -2.595, -3.682], [-6.377, -4.552, -3.682], [-3.188, -2.595, -3.682], [-3.188, -4.552, -3.682], [-6.377, -5.192, -1.841], [-6.377, -7.148, -1.841], [-3.188, -5.192, -1.841], [-3.188, -7.148, -1.841], [-6.377, -10.386, -1.841], [-3.188, -1.955, -1.841], [-3.188, -10.386, -1.841], [-6.377, -1.955, -1.841], [-7.971, -7.789, -0.92], [-7.971, -9.746, -0.92], [-4.783, -7.789, -0.92], [-4.783, -9.746, -0.92], [-4.783, -2.595, -0.92], [-4.783, -4.552, -0.92], [-1.594, -2.595, -0.92], [-1.594, -4.552, -0.92], [-4.783, -5.192, 0.92], [-4.783, -7.148, 0.92], [-1.594, -5.192, 0.92], [-7.971, -7.148, 0.92], [-4.783, -10.386, 0.92], [-1.594, -1.955, 0.92], [-7.971, -10.386, 0.92], [-4.783, -1.955, 0.92], [-6.377, -7.789, 1.841], [-6.377, -9.746, 1.841], [-3.188, -7.789, 1.841], [-3.188, -9.746, 1.841], [-3.188, -2.595, 1.841], [-3.188, -4.552, 1.841], [-6.377, -2.595, 1.841], [-6.377, -4.552, 1.841], [-3.188, -5.192, 3.682], [-3.188, -7.148, 3.682], [-6.377, -5.192, 3.682], [-6.377, -7.148, 3.682], [-3.188, -10.386, 3.682], [-6.377, -1.955, 3.682], [-6.377, -10.386, 3.682], [-3.188, -1.955, 3.682], [-4.775, -7.787, 4.6], [-4.775, -9.743, 4.59], [-7.977, -7.787, 4.601], [-7.98, -9.743, 4.593], [-1.592, -2.598, 4.59], [-1.594, -4.552, 4.602], [-4.786, -2.598, 4.59], [-4.781, -4.552, 4.608], [-1.572, 0.006, 6.422], [-4.812, 0.013, 6.428], [-7.964, -5.196, 6.439], [-4.777, -5.195, 6.45], [-1.592, -1.953, 6.429], [-4.792, -1.948, 6.433], [-4.755, -7.146, 6.444], [-7.986, -7.148, 6.448], [-6.377, -9.723, 7.249], [-3.198, -2.615, 7.309], [-6.368, -7.774, 7.319], [-6.376, -4.536, 7.364], [-3.173, -4.565, 7.371], [-6.376, -2.587, 7.346], [-3.197, -9.753, 7.412], [-3.184, -7.797, 7.416], [-3.189, 0.016, 9.031], [-3.202, -1.935, 9.135], [-6.352, -7.107, 9.128], [-6.361, -5.183, 9.213], [-3.169, -5.211, 9.222], [-6.398, -1.931, 9.216], [-0.026, 0.03, 9.32], [-3.182, -7.16, 9.305], [-1.63, -2.65, 9.934], [-4.764, -4.512, 10.044], [-7.903, -9.7, 10.045], [-4.898, -9.762, 10.111], [-4.786, -2.513, 10.166], [-7.883, -7.744, 10.189], [-1.571, -4.53, 10.177], [-4.844, -7.816, 10.181], [-6.608, -9.949, 11.85], [-4.514, -4.614, 12.162], [-6.373, -7.399, 12.166], [-8.001, -5.476, 12.319], [-4.478, -1.975, 12.413], [-6.439, -0.474, 12.913], [-4.108, -7.602, 13.214], [-2.254, -2.297, 13.399], [-5.891, -5.651, 14.042], [-4.171, -0.46, 14.33], [-7.133, -8.17, 14.45], [-5.543, -3.011, 14.54], [-1.399, -4.128, 14.935], [-3.003, -9.227, 14.929], [-3.623, -5.172, 15.568], [-5.213, -10.263, 15.662], [-4.942, -7.56, 15.769], [-3.342, -2.43, 15.806], [-6.776, -5.842, 16.59], [-5.218, -0.617, 16.68], [-2.674, -7.828, 17.166], [-1.099, -2.64, 17.142], [-4.477, -6.055, 17.932], [-2.889, -0.845, 17.95], [-5.807, -8.553, 18.151], [-4.193, -3.406, 18.1], [-8.062, -9.589, 18.82], [-6.468, -4.42, 18.742], [-2.343, -5.45, 19.42], [-0.768, -0.224, 19.467], [-3.675, -7.963, 19.634], [-2.069, -2.773, 19.603], [-5.473, -6.185, 20.383], [-3.872, -0.992, 20.424], [-7.768, -8.176, 21.002], [-6.11, -2.992, 20.869], [-3.195, -6.443, 21.773], [-1.629, -1.214, 21.752], [-4.556, -8.852, 21.995], [-2.885, -3.73, 21.928]]}}], "notes_on_the_results": {"notes": ["the search could add or remove atoms at the chemical potentials given, as if from a reservoir, and the interface energy includes what that gained; had the two crystals been their only source, with pure elements left over, the same cells would give 1.73 J/m², or less if those elements reacted in turn"]}, "run_times": ["structure search with the learned potential PET-MAD, 2 runs (178 to 183 atoms): 946 to 1,047 s each on 16 vCPUs (AMD EPYC).", "r²SCAN relaxation in our DFT code, 2 runs (178 to 183 atoms): 310 to 452 s each on 16 vCPUs (Intel Xeon).", "r²SCAN single point in our DFT code (178 atoms): 2,917 s on 16 vCPUs (Intel Xeon).", "r²SCAN single point in our DFT code (183 atoms): 239 s on 16 vCPUs (AMD EPYC)."]}